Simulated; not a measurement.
{"material": "TiAl on ZnTe(001)", "family": "semiconductors under one contact", "design": {"semiconductor": "ZnTe", "face": "(001)", "contact": "TiAl"}, "name": "TiAl on ZnTe(001)", "semiconductor": "ZnTe", "semiconductor_face": "(001)", "contact": "TiAl", "contact_structure": "L1₀", "contact_space_group": "P4/mmm", "spin": "none, so any magnetic order is left out", "terminating_element": null, "segregated_element": null, "method": "Periodic cells of alternating semiconductor and contact, each with two interfaces and its own orientation of the contact, which takes the strain. The learned potential PET-MAD chose each cell's endings and arrangement. Our DFT code then relaxed all but the semiconductor's middle in r²SCAN (PAW, 480 eV). A barrier joins r²SCAN's Fermi level to the bulk's HSE06 band edges through the electrostatic potential in that middle, with spin–orbit coupling in the valence edge. It and the interface energy are means of the cell's two interfaces. The interface energy is against the bulk semiconductor and the strained contact, whose strain energy is the learned potential's, at the chemical potentials given, which are in the middle of any range that is left free, and against the pure element for any added atoms. That with no reservoir has each cell at the potentials that favour it least, of those that the two crystals allow. A relaxation has settled once its forces are under 0.12 eV/Å and the next step promises under 0.03 eV, or once they are under 0.35 eV/Å and two steps have gained under 0.03 eV.", "check_against_measurements": {"summary": "The calculated electron barriers were compared with 84 published values, for cleanly laid metals and a few silicides on 16 semiconductors, and their difference between two semiconductors under one contact was 0.42 eV off (root mean square), or 0.38 eV without two partly finished cases. Diamond, SiC, GaN and ZnO were then set aside, as their barriers had been 0.6 to 1.2 eV off in separate checks of changing the contact, and on the other eleven it was 0.30 eV off, against 0.58 eV for predicting none, with barriers that were 0.16 eV too low on average, and nearly 0.4 eV on ZnS, ZnTe and CdTe. The difference between two contacts on one III–V crystal was worse than predicting none, and so was that between two nitrides or other such compounds on Si or Ge. On Ge, counting a later comparison, six of the seven contacts that were calculated under 0.35 eV measure 0.49 to 0.60. The ordered alloys, InAs, GaSb, AlSb, AlP, BP, BAs, BeTe, CdSe, the polar faces of CdS, compound contacts on any of these but Si and Ge, hole barriers, interface energies and the effect of changing the face are unchecked.", "properties": {"electron barrier": {"bar": "missed, with an error in a change of 0.42 eV, against a bar of 0.40 and 1.50 for predicting no change, once two partly finished cases are counted", "least_change_taken_as_resolved": "0.45 eV"}}, "failed": {"a barrier's change between two contacts on one III–V crystal": "an error in a change of 0.22 eV, against a bar of 0.40 and 0.17 for predicting no change", "a barrier's change between two nitrides or other such compounds on Si or Ge": "an error in a change of 0.36 eV, against a bar of 0.40 and 0.26 for predicting no change"}}, "notes": ["every interface is clean and at 0 K; the search lets the outer 3 to 4 Å of each crystal mix, which for a reactive metal can take up most or all of the contact, as that may be only 11 Å thick", "the search is short and can miss the lowest arrangement, and the barriers have no image lowering or band bending", "the k-mesh is shifted to leave out the zone's centre, so states at a band's very edge aren't sampled; a negative barrier means that the Fermi level lies in the band, and its size is rough", "VASP supplied the band edges' small steps from the k-mesh to the true extrema, and the spin–orbit shift"], "caution": "Some of these results are doubtful; see the notes after them.", "electron_barrier_eV": 1.3, "hole_barrier_eV": 0.66, "hse06_band_gap_eV": 1.96, "interface_energy_J_per_m2": 0.73, "interface_energy_with_no_reservoir_J_per_m2": 1.44, "values_are": "means over the cells", "cells_without_a_result": 0, "barrier_standard_error_eV": 0.18, "barrier_standard_error_is": "from these cells' scatter", "chemical_potentials_against_the_elements_eV": {"Zn": -0.57, "Te": -0.57, "Ti": -0.45, "Al": -0.45}, "cells": [{"contact_face": "(001)", "contact_strains_percent": [2.5, 2.5], "area_angstrom2": 74.8, "formula": "Al27Te38Ti37Zn32", "electron_barrier_eV": 1.27, "hole_barrier_eV": 0.68, "interface_energy_J_per_m2": 0.63, "rough_electron_barriers_at_the_semiconductors_upper_and_lower_faces_from_the_field_in_its_middle_eV": [1.18, 1.37], "k_mesh": [4, 4, 1], "largest_force_eV_per_angstrom": 0.057, "relaxation_settled": true, "thickest_mixed_layer_angstrom": 0.8, "contact_atoms": 64, "contact_atoms_over_3.6_angstrom_from_the_semiconductors": 45, "structure_from_the_learned_potential": {"lattice_angstrom": [[8.647, 0.0, 0.0], [0.0, 8.647, 0.0], [3.724, -0.516, 40.995]], "species": ["Al", "Al", "Al", "Al", "Al", "Al", "Al", "Al", "Al", "Ti", "Ti", "Ti", "Ti", "Ti", "Ti", "Ti", "Ti", "Ti", "Zn", "Te", "Te", "Te", "Te", "Zn", "Te", "Ti", "Zn", "Zn", "Te", "Te", "Te", "Te", "Zn", "Zn", "Zn", "Zn", "Te", "Te", "Te", "Te", "Zn", "Zn", "Zn", "Zn", "Te", "Te", "Te", "Te", "Zn", "Zn", "Zn", "Zn", "Te", "Te", "Te", "Te", "Zn", "Zn", "Zn", "Zn", "Te", "Te", "Te", "Te", "Zn", "Zn", "Zn", "Zn", "Te", "Te", "Te", "Te", "Zn", "Zn", "Zn", "Zn", "Te", "Te", "Te", "Te", "Zn", "Zn", "Zn", "Zn", "Te", "Te", "Te", "Te", "Te", "Ti", "Ti", "Ti", "Ti", "Ti", "Ti", "Ti", "Ti", "Ti", "Al", "Al", "Al", "Al", "Al", "Al", "Al", "Al", "Al", "Ti", "Ti", "Ti", "Ti", "Ti", "Ti", "Ti", "Ti", "Ti", "Al", "Al", "Al", "Al", "Al", "Al", "Al", "Al", "Al", "Ti", "Ti", "Ti", "Ti", "Ti", "Ti", "Ti", "Ti", "Ti"], "cartesian_positions_angstrom": [[4.919, 1.96, -17.506], [1.993, 1.968, -17.51], [4.929, 7.673, -17.499], [4.933, 4.853, -17.491], [7.82, 1.983, -17.486], [2.046, 7.722, -17.488], [2.012, 4.842, -17.487], [7.812, 7.706, -17.468], [7.801, 4.844, -17.448], [3.434, 3.37, -15.633], [6.331, 0.511, -15.622], [3.495, 0.519, -15.584], [6.308, 3.36, -15.514], [0.663, 6.316, -15.535], [0.647, 0.579, -15.494], [3.491, 6.252, -15.484], [6.344, 6.233, -15.404], [0.562, 3.419, -15.388], [7.959, 7.839, -13.765], [4.934, 7.962, -13.544], [2.288, 1.987, -13.54], [4.764, 4.533, -13.54], [7.481, 1.867, -13.514], [1.974, 7.443, -13.533], [8.152, 5.179, -13.253], [2.15, 4.743, -12.97], [2.147, 6.77, -11.151], [6.492, 6.419, -10.105], [2.161, 4.348, -10.098], [6.52, 0.21, -9.95], [6.466, 3.977, -9.963], [2.165, 0.34, -9.923], [4.296, 0.019, -8.416], [8.65, 4.298, -8.448], [0.054, 0.024, -8.388], [4.307, 4.292, -8.43], [4.319, 6.475, -6.908], [4.312, 2.17, -6.855], [0.006, 6.47, -6.904], [0.012, 2.184, -6.851], [6.486, 2.162, -5.35], [6.486, 6.486, -5.35], [2.162, 2.162, -5.35], [2.162, 6.486, -5.35], [6.486, 4.324, -3.822], [6.486, 8.647, -3.822], [2.162, 4.324, -3.822], [2.162, 8.647, -3.822], [0.0, 0.0, -2.293], [0.0, 4.324, -2.293], [4.324, 0.0, -2.293], [4.324, 4.324, -2.293], [0.0, 2.162, -0.764], [0.0, 6.486, -0.764], [4.324, 2.162, -0.764], [4.324, 6.486, -0.764], [2.162, 6.486, 0.764], [2.162, 2.162, 0.764], [6.486, 6.486, 0.764], [6.486, 2.162, 0.764], [2.162, 8.647, 2.293], [2.162, 4.324, 2.293], [6.486, 8.647, 2.293], [6.486, 4.324, 2.293], [4.324, 4.324, 3.822], [4.324, 0.0, 3.822], [8.647, 4.324, 3.822], [8.647, 0.0, 3.822], [4.324, 6.486, 5.35], [4.324, 2.162, 5.35], [8.647, 6.486, 5.35], [8.647, 2.162, 5.35], [6.472, 2.193, 6.868], [6.472, 6.451, 6.87], [2.149, 2.103, 6.892], [2.15, 6.542, 6.892], [6.968, 4.322, 8.302], [2.317, -0.001, 8.424], [6.239, -0.0, 8.479], [2.24, 4.322, 8.531], [4.666, 4.316, 9.298], [-0.01, 8.648, 9.39], [1.599, 4.326, 11.184], [5.722, 0.006, 11.19], [8.37, 1.772, 11.573], [8.369, 6.883, 11.576], [3.226, 6.91, 11.638], [3.226, 1.743, 11.638], [5.647, 4.328, 11.852], [1.464, 8.648, 13.268], [7.186, 8.65, 13.526], [1.445, 5.732, 13.528], [1.444, 2.919, 13.53], [4.374, 8.65, 13.563], [7.157, 2.911, 13.71], [7.154, 5.743, 13.709], [4.329, 2.91, 13.808], [4.33, 5.746, 13.81], [0.036, 1.403, 15.527], [0.035, 7.247, 15.527], [2.82, 7.26, 15.551], [2.822, 1.394, 15.551], [0.025, 4.327, 15.556], [5.784, 1.398, 15.576], [5.786, 7.255, 15.578], [2.809, 4.327, 15.587], [5.788, 4.326, 15.664], [1.428, 2.868, 17.561], [1.432, 8.647, 17.598], [1.429, 5.778, 17.563], [7.214, 2.869, 17.553], [7.221, 8.648, 17.563], [7.215, 5.777, 17.559], [4.308, 2.873, 17.549], [4.311, 8.648, 17.556], [4.308, 5.777, 17.542], [2.879, 4.328, 19.53], [2.878, 1.444, 19.542], [2.886, 7.204, 19.543], [8.64, 4.318, 19.538], [8.638, 1.444, 19.552], [8.642, 7.205, 19.548], [5.758, 4.327, 19.529], [5.761, 1.443, 19.537], [5.757, 7.206, 19.537], [1.441, 2.888, 21.525], [1.444, 8.637, 21.536], [1.446, 5.755, 21.512], [7.19, 2.885, 21.535], [7.198, 8.64, 21.527], [7.203, 5.76, 21.51], [4.308, 2.893, 21.5], [4.317, 8.65, 21.521], [4.317, 5.764, 21.538]]}, "structure_relaxed_in_r2scan": {"lattice_angstrom": [[8.647, 0.0, 0.0], [0.0, 8.647, 0.0], [3.717, -0.508, 40.915]], "species": ["Al", "Al", "Al", "Al", "Al", "Al", "Al", "Al", "Al", "Ti", "Ti", "Ti", "Ti", "Ti", "Ti", "Ti", "Ti", "Ti", "Zn", "Te", "Te", "Te", "Te", "Zn", "Te", "Ti", "Zn", "Zn", "Te", "Te", "Te", "Te", "Zn", "Zn", "Zn", "Zn", "Te", "Te", "Te", "Te", "Zn", "Zn", "Zn", "Zn", "Te", "Te", "Te", "Te", "Zn", "Zn", "Zn", "Zn", "Te", "Te", "Te", "Te", "Zn", "Zn", "Zn", "Zn", "Te", "Te", "Te", "Te", "Zn", "Zn", "Zn", "Zn", "Te", "Te", "Te", "Te", "Zn", "Zn", "Zn", "Zn", "Te", "Te", "Te", "Te", "Zn", "Zn", "Zn", "Zn", "Te", "Te", "Te", "Te", "Te", "Ti", "Ti", "Ti", "Ti", "Ti", "Ti", "Ti", "Ti", "Ti", "Al", "Al", "Al", "Al", "Al", "Al", "Al", "Al", "Al", "Ti", "Ti", "Ti", "Ti", "Ti", "Ti", "Ti", "Ti", "Ti", "Al", "Al", "Al", "Al", "Al", "Al", "Al", "Al", "Al", "Ti", "Ti", "Ti", "Ti", "Ti", "Ti", "Ti", "Ti", "Ti"], "cartesian_positions_angstrom": [[4.931, 1.966, -17.478], [2.011, 1.952, -17.517], [4.933, 7.673, -17.494], [4.944, 4.835, -17.488], [7.822, 1.976, -17.483], [2.048, 7.715, -17.502], [2.019, 4.833, -17.493], [7.814, 7.695, -17.476], [7.8, 4.832, -17.467], [3.416, 3.365, -15.642], [6.35, 0.496, -15.635], [3.479, 0.507, -15.592], [6.347, 3.386, -15.498], [0.664, 6.306, -15.588], [0.643, 0.555, -15.538], [3.494, 6.25, -15.534], [6.354, 6.236, -15.438], [0.577, 3.394, -15.433], [7.976, 7.806, -13.784], [4.939, 7.967, -13.565], [2.299, 1.962, -13.532], [4.73, 4.552, -13.552], [7.513, 1.813, -13.517], [1.988, 7.414, -13.556], [8.132, 5.121, -13.342], [2.124, 4.723, -12.959], [2.151, 6.805, -11.18], [6.48, 6.436, -10.091], [2.152, 4.358, -10.109], [6.519, 0.231, -9.927], [6.46, 3.982, -9.967], [2.17, 0.342, -9.891], [4.297, 0.018, -8.403], [8.63, 4.311, -8.446], [0.056, 0.026, -8.379], [4.316, 4.303, -8.428], [4.32, 6.477, -6.896], [4.312, 2.174, -6.853], [0.003, 6.476, -6.894], [0.013, 2.191, -6.851], [6.486, 2.162, -5.35], [6.486, 6.486, -5.35], [2.162, 2.162, -5.35], [2.162, 6.486, -5.35], [6.486, 4.324, -3.822], [6.486, 8.647, -3.822], [2.162, 4.324, -3.822], [2.162, 8.647, -3.822], [0.0, 0.0, -2.293], [0.0, 4.324, -2.293], [4.324, 0.0, -2.293], [4.324, 4.324, -2.293], [0.0, 2.162, -0.764], [0.0, 6.486, -0.764], [4.324, 2.162, -0.764], [4.324, 6.486, -0.764], [2.162, 6.486, 0.764], [2.162, 2.162, 0.764], [6.486, 6.486, 0.764], [6.486, 2.162, 0.764], [2.162, 8.647, 2.293], [2.162, 4.324, 2.293], [6.486, 8.647, 2.293], [6.486, 4.324, 2.293], [4.324, 4.324, 3.822], [4.324, 0.0, 3.822], [8.647, 4.324, 3.822], [8.647, 0.0, 3.822], [4.324, 6.486, 5.35], [4.324, 2.162, 5.35], [8.647, 6.486, 5.35], [8.647, 2.162, 5.35], [6.473, 2.188, 6.876], [6.473, 6.457, 6.876], [2.149, 2.107, 6.899], [2.15, 6.539, 6.899], [6.957, 4.322, 8.309], [2.333, -0.001, 8.412], [6.239, -0.001, 8.525], [2.208, 4.323, 8.58], [4.655, 4.322, 9.305], [0.007, 8.646, 9.395], [1.601, 4.323, 11.268], [5.736, 0.004, 11.266], [8.38, 1.773, 11.591], [8.38, 6.875, 11.592], [3.224, 6.917, 11.656], [3.225, 1.732, 11.656], [5.642, 4.325, 11.874], [1.474, 8.646, 13.31], [7.224, 8.65, 13.578], [1.441, 5.754, 13.588], [1.443, 2.893, 13.587], [4.364, 8.649, 13.615], [7.161, 2.903, 13.729], [7.16, 5.747, 13.729], [4.329, 2.904, 13.824], [4.328, 5.745, 13.824], [0.033, 1.407, 15.552], [0.033, 7.244, 15.552], [2.827, 7.256, 15.57], [2.826, 1.393, 15.571], [0.023, 4.323, 15.567], [5.788, 1.395, 15.588], [5.787, 7.256, 15.589], [2.81, 4.324, 15.599], [5.782, 4.324, 15.665], [1.426, 2.87, 17.54], [1.434, 8.647, 17.582], [1.426, 5.777, 17.539], [7.22, 2.869, 17.539], [7.224, 8.648, 17.544], [7.22, 5.781, 17.532], [4.306, 2.868, 17.526], [4.314, 8.649, 17.537], [4.305, 5.782, 17.528], [2.88, 4.328, 19.494], [2.878, 1.442, 19.511], [2.881, 7.204, 19.51], [8.64, 4.321, 19.505], [8.641, 1.442, 19.52], [8.642, 7.203, 19.518], [5.759, 4.326, 19.49], [5.764, 1.444, 19.504], [5.758, 7.204, 19.5], [1.444, 2.886, 21.469], [1.443, 8.641, 21.484], [1.44, 5.753, 21.458], [7.194, 2.888, 21.478], [7.202, 8.638, 21.469], [7.201, 5.76, 21.468], [4.31, 2.895, 21.448], [4.32, 8.654, 21.468], [4.314, 5.762, 21.481]]}}, {"contact_face": "(110)", "contact_strains_percent": [6.4, 2.5], "area_angstrom2": 74.8, "formula": "Al30Te35Ti34Zn28", "electron_barrier_eV": 1.0, "hole_barrier_eV": 0.96, "interface_energy_J_per_m2": 0.72, "k_mesh": [4, 4, 1], "largest_force_eV_per_angstrom": 0.068, "relaxation_settled": true, "thickest_mixed_layer_angstrom": 0.0, "contact_atoms": 64, "contact_atoms_over_3.6_angstrom_from_the_semiconductors": 47, "structure_from_the_learned_potential": {"lattice_angstrom": [[8.647, 0.0, 0.0], [0.0, 8.647, 0.0], [4.32, 2.155, 39.355]], "species": ["Ti", "Ti", "Ti", "Ti", "Ti", "Ti", "Al", "Al", "Al", "Al", "Al", "Al", "Ti", "Ti", "Ti", "Ti", "Ti", "Ti", "Te", "Te", "Te", "Te", "Te", "Te", "Zn", "Zn", "Zn", "Zn", "Te", "Te", "Te", "Te", "Zn", "Zn", "Zn", "Zn", "Te", "Te", "Te", "Te", "Zn", "Zn", "Zn", "Zn", "Te", "Te", "Te", "Te", "Zn", "Zn", "Zn", "Zn", "Te", "Te", "Te", "Te", "Zn", "Zn", "Zn", "Zn", "Te", "Te", "Te", "Te", "Zn", "Zn", "Zn", "Zn", "Te", "Te", "Te", "Te", "Zn", "Zn", "Zn", "Zn", "Te", "Te", "Te", "Te", "Te", "Ti", "Ti", "Ti", "Ti", "Al", "Al", "Al", "Al", "Al", "Al", "Ti", "Ti", "Ti", "Ti", "Ti", "Ti", "Al", "Al", "Al", "Al", "Al", "Al", "Ti", "Ti", "Ti", "Ti", "Ti", "Ti", "Al", "Al", "Al", "Al", "Al", "Al", "Ti", "Ti", "Ti", "Ti", "Ti", "Ti", "Al", "Al", "Al", "Al", "Al", "Al"], "cartesian_positions_angstrom": [[2.162, 7.928, -15.151], [6.486, 7.928, -15.152], [6.486, 5.044, -15.153], [2.162, 5.044, -15.152], [6.486, 2.162, -15.046], [2.162, 2.162, -15.046], [4.324, 6.488, -13.911], [0.0, 6.488, -13.911], [4.324, 0.753, -13.672], [0.0, 0.753, -13.672], [4.324, 3.573, -13.672], [0.0, 3.573, -13.672], [6.485, 7.938, -12.422], [6.486, 5.031, -12.426], [2.161, 7.938, -12.422], [2.162, 5.031, -12.425], [6.487, 2.162, -12.252], [2.164, 2.162, -12.252], [4.322, 6.485, -11.211], [8.645, 6.485, -11.211], [6.484, 3.914, -9.95], [6.483, 0.411, -9.946], [2.16, 3.914, -9.95], [2.16, 0.411, -9.945], [4.321, 4.232, -8.423], [4.32, 0.097, -8.421], [-0.003, 4.232, -8.423], [8.644, 0.097, -8.421], [4.324, 6.487, -6.98], [4.324, 2.164, -6.799], [0.0, 6.487, -6.98], [-0.0, 2.164, -6.799], [6.486, 2.162, -5.35], [6.486, 6.486, -5.35], [2.162, 2.162, -5.35], [2.162, 6.486, -5.35], [6.486, 4.324, -3.822], [6.486, 8.647, -3.822], [2.162, 4.324, -3.822], [2.162, 8.647, -3.822], [0.0, 0.0, -2.293], [0.0, 4.324, -2.293], [4.324, 0.0, -2.293], [4.324, 4.324, -2.293], [0.0, 2.162, -0.764], [0.0, 6.486, -0.764], [4.324, 2.162, -0.764], [4.324, 6.486, -0.764], [2.162, 6.486, 0.764], [2.162, 2.162, 0.764], [6.486, 6.486, 0.764], [6.486, 2.162, 0.764], [2.162, 8.647, 2.293], [2.162, 4.324, 2.293], [6.486, 8.647, 2.293], [6.486, 4.324, 2.293], [4.324, 4.324, 3.822], [4.324, 0.0, 3.822], [8.647, 4.324, 3.822], [8.647, 0.0, 3.822], [4.324, 6.486, 5.35], [4.324, 2.162, 5.35], [8.647, 6.486, 5.35], [8.647, 2.162, 5.35], [6.485, 2.188, 6.852], [6.485, 6.455, 6.852], [2.163, 2.187, 6.89], [2.163, 6.458, 6.889], [6.481, 8.645, 8.311], [2.165, 8.645, 8.385], [6.484, 4.321, 8.419], [2.163, 4.322, 8.487], [8.608, 8.646, 9.835], [4.36, 8.645, 9.85], [8.608, 4.321, 10.003], [4.361, 4.321, 10.009], [8.556, 6.575, 11.474], [8.56, 2.065, 11.473], [4.395, 2.069, 11.488], [4.395, 6.57, 11.49], [2.136, 4.322, 13.123], [2.146, 7.054, 13.278], [2.148, 1.591, 13.284], [6.483, 7.203, 13.332], [6.485, 1.451, 13.342], [4.3, 0.0, 14.578], [0.012, 0.0, 14.582], [4.368, 2.82, 14.723], [4.37, 5.832, 14.722], [8.586, 5.833, 14.726], [8.59, 2.82, 14.731], [6.48, 4.321, 15.841], [2.16, 4.323, 15.86], [2.159, 1.438, 16.022], [2.158, 7.208, 16.02], [6.477, 7.217, 16.022], [6.478, 1.429, 16.027], [4.315, 8.648, 17.353], [8.646, 8.647, 17.353], [4.318, 2.901, 17.388], [8.643, 2.901, 17.389], [4.317, 5.748, 17.387], [8.642, 5.748, 17.386], [6.481, 1.432, 18.749], [2.158, 1.436, 18.754], [6.482, 4.322, 18.725], [2.158, 4.322, 18.737], [6.48, 7.211, 18.748], [2.158, 7.207, 18.752], [4.318, 8.647, 20.097], [8.643, 8.647, 20.096], [4.32, 2.891, 20.123], [8.642, 2.891, 20.123], [4.319, 5.755, 20.122], [8.642, 5.755, 20.122], [6.481, 1.442, 21.476], [2.158, 1.442, 21.476], [6.482, 4.321, 21.511], [2.158, 4.321, 21.512], [6.482, 7.199, 21.475], [2.158, 7.199, 21.474], [4.319, 8.644, 22.792], [8.642, 8.644, 22.792], [4.32, 2.887, 22.887], [8.642, 2.887, 22.887], [4.319, 5.754, 22.887], [8.642, 5.754, 22.887]]}, "structure_relaxed_in_r2scan": {"lattice_angstrom": [[8.647, 0.0, 0.0], [0.0, 8.647, 0.0], [4.319, 2.16, 39.344]], "species": ["Ti", "Ti", "Ti", "Ti", "Ti", "Ti", "Al", "Al", "Al", "Al", "Al", "Al", "Ti", "Ti", "Ti", "Ti", "Ti", "Ti", "Te", "Te", "Te", "Te", "Te", "Te", "Zn", "Zn", "Zn", "Zn", "Te", "Te", "Te", "Te", "Zn", "Zn", "Zn", "Zn", "Te", "Te", "Te", "Te", "Zn", "Zn", "Zn", "Zn", "Te", "Te", "Te", "Te", "Zn", "Zn", "Zn", "Zn", "Te", "Te", "Te", "Te", "Zn", "Zn", "Zn", "Zn", "Te", "Te", "Te", "Te", "Zn", "Zn", "Zn", "Zn", "Te", "Te", "Te", "Te", "Zn", "Zn", "Zn", "Zn", "Te", "Te", "Te", "Te", "Te", "Ti", "Ti", "Ti", "Ti", "Al", "Al", "Al", "Al", "Al", "Al", "Ti", "Ti", "Ti", "Ti", "Ti", "Ti", "Al", "Al", "Al", "Al", "Al", "Al", "Ti", "Ti", "Ti", "Ti", "Ti", "Ti", "Al", "Al", "Al", "Al", "Al", "Al", "Ti", "Ti", "Ti", "Ti", "Ti", "Ti", "Al", "Al", "Al", "Al", "Al", "Al"], "cartesian_positions_angstrom": [[2.163, 7.927, -15.152], [6.486, 7.926, -15.153], [6.486, 5.047, -15.153], [2.163, 5.045, -15.152], [6.487, 2.162, -15.062], [2.163, 2.162, -15.06], [4.323, 6.486, -13.899], [0.002, 6.486, -13.899], [4.325, 0.76, -13.678], [0.0, 0.76, -13.679], [4.325, 3.565, -13.678], [0.001, 3.565, -13.679], [6.486, 7.942, -12.428], [6.486, 5.029, -12.428], [2.162, 7.946, -12.429], [2.162, 5.026, -12.429], [6.487, 2.162, -12.305], [2.163, 2.162, -12.303], [4.325, 6.486, -11.198], [8.647, 6.486, -11.198], [6.485, 3.908, -9.95], [6.485, 0.416, -9.949], [2.161, 3.907, -9.949], [2.161, 0.416, -9.948], [4.323, 4.233, -8.434], [4.323, 0.093, -8.433], [-0.001, 4.233, -8.434], [8.646, 0.093, -8.433], [4.324, 6.486, -6.972], [4.324, 2.163, -6.8], [-0.0, 6.486, -6.972], [-0.0, 2.163, -6.8], [6.486, 2.162, -5.35], [6.486, 6.486, -5.35], [2.162, 2.162, -5.35], [2.162, 6.486, -5.35], [6.486, 4.324, -3.822], [6.486, 8.647, -3.822], [2.162, 4.324, -3.822], [2.162, 8.647, -3.822], [0.0, 0.0, -2.293], [0.0, 4.324, -2.293], [4.324, 0.0, -2.293], [4.324, 4.324, -2.293], [0.0, 2.162, -0.764], [0.0, 6.486, -0.764], [4.324, 2.162, -0.764], [4.324, 6.486, -0.764], [2.162, 6.486, 0.764], [2.162, 2.162, 0.764], [6.486, 6.486, 0.764], [6.486, 2.162, 0.764], [2.162, 8.647, 2.293], [2.162, 4.324, 2.293], [6.486, 8.647, 2.293], [6.486, 4.324, 2.293], [4.324, 4.324, 3.822], [4.324, 0.0, 3.822], [8.647, 4.324, 3.822], [8.647, 0.0, 3.822], [4.324, 6.486, 5.35], [4.324, 2.162, 5.35], [8.647, 6.486, 5.35], [8.647, 2.162, 5.35], [6.484, 2.2, 6.857], [6.485, 6.446, 6.857], [2.162, 2.197, 6.893], [2.162, 6.449, 6.893], [6.478, 8.646, 8.303], [2.163, 8.647, 8.366], [6.48, 4.323, 8.435], [2.161, 4.323, 8.496], [8.611, 8.646, 9.821], [4.354, 8.645, 9.839], [8.609, 4.322, 10.021], [4.356, 4.323, 10.03], [8.568, 6.585, 11.462], [8.57, 2.059, 11.462], [4.39, 2.064, 11.481], [4.39, 6.581, 11.483], [2.138, 4.324, 13.17], [2.145, 7.079, 13.319], [2.147, 1.569, 13.321], [6.49, 7.23, 13.32], [6.49, 1.419, 13.319], [4.3, 0.0, 14.583], [0.016, 0.001, 14.59], [4.39, 2.817, 14.744], [4.39, 5.831, 14.744], [8.572, 5.828, 14.748], [8.573, 2.82, 14.749], [6.478, 4.324, 15.879], [2.162, 4.324, 15.878], [2.16, 1.438, 16.048], [2.16, 7.21, 16.046], [6.479, 7.209, 16.045], [6.479, 1.44, 16.045], [4.315, 8.648, 17.356], [8.649, 8.648, 17.357], [4.318, 2.906, 17.399], [8.647, 2.907, 17.399], [4.318, 5.742, 17.399], [8.647, 5.741, 17.399], [6.482, 1.431, 18.757], [2.159, 1.438, 18.755], [6.482, 4.324, 18.732], [2.159, 4.324, 18.716], [6.481, 7.216, 18.757], [2.159, 7.21, 18.754], [4.321, 8.647, 20.102], [8.643, 8.647, 20.102], [4.32, 2.894, 20.131], [8.644, 2.894, 20.131], [4.32, 5.753, 20.131], [8.644, 5.753, 20.131], [6.482, 1.445, 21.467], [2.159, 1.445, 21.47], [6.482, 4.323, 21.524], [2.158, 4.323, 21.526], [6.482, 7.201, 21.467], [2.159, 7.2, 21.469], [4.318, 8.646, 22.784], [8.645, 8.646, 22.784], [4.32, 2.895, 22.881], [8.644, 2.895, 22.881], [4.32, 5.75, 22.881], [8.644, 5.75, 22.881]]}}, {"contact_face": "(001)", "contact_strains_percent": [-2.7, -2.7], "area_angstrom2": 37.4, "formula": "Al15Te18Ti18Zn15", "electron_barrier_eV": 1.63, "hole_barrier_eV": 0.33, "interface_energy_J_per_m2": 0.84, "rough_electron_barriers_at_the_semiconductors_upper_and_lower_faces_from_the_field_in_its_middle_eV": [2.07, 1.19], "k_mesh": [4, 4, 1], "largest_force_eV_per_angstrom": 0.087, "relaxation_settled": true, "thickest_mixed_layer_angstrom": 0.0, "contact_atoms": 33, "contact_atoms_over_3.6_angstrom_from_the_semiconductors": 25, "structure_from_the_learned_potential": {"lattice_angstrom": [[4.324, 4.324, 0.0], [-4.324, 4.324, 0.0], [4.189, 0.002, 40.114]], "species": ["Al", "Al", "Al", "Al", "Al", "Ti", "Ti", "Ti", "Ti", "Te", "Te", "Zn", "Zn", "Te", "Te", "Zn", "Zn", "Te", "Te", "Zn", "Zn", "Te", "Te", "Zn", "Zn", "Te", "Te", "Zn", "Zn", "Te", "Te", "Zn", "Zn", "Te", "Te", "Zn", "Zn", "Te", "Te", "Zn", "Te", "Te", "Ti", "Ti", "Ti", "Ti", "Al", "Al", "Al", "Al", "Al", "Ti", "Ti", "Ti", "Ti", "Ti", "Al", "Al", "Al", "Al", "Al", "Ti", "Ti", "Ti", "Ti", "Ti"], "cartesian_positions_angstrom": [[-3.323, 4.886, -16.744], [1.876, 3.215, -16.736], [2.705, 5.79, -16.73], [-0.76, 4.064, -16.726], [0.131, 6.656, -16.667], [-1.818, 5.848, -14.703], [0.895, 4.756, -14.665], [3.687, 4.293, -14.64], [-2.223, 3.06, -14.573], [0.292, 2.367, -13.179], [-0.043, 6.68, -12.716], [2.325, 5.096, -12.391], [1.996, 2.055, -10.989], [-2.158, 4.056, -10.006], [2.164, 4.368, -9.862], [-4.221, 4.325, -8.403], [-0.113, 4.36, -8.401], [0.01, 2.171, -6.891], [-0.009, 6.495, -6.869], [2.162, 6.486, -5.35], [2.162, 2.162, -5.35], [-2.162, 4.324, -3.822], [2.162, 4.324, -3.822], [4.324, 4.324, -2.293], [0.0, 4.324, -2.293], [0.0, 2.162, -0.764], [0.0, 6.486, -0.764], [2.162, 6.486, 0.764], [2.162, 2.162, 0.764], [-2.162, 4.324, 2.293], [2.162, 4.324, 2.293], [4.324, 4.324, 3.822], [0.0, 4.324, 3.822], [0.0, 2.162, 5.35], [0.0, 6.486, 5.35], [2.17, 6.489, 6.907], [2.153, 2.161, 6.908], [1.944, 4.328, 8.433], [-1.963, 4.328, 8.441], [-0.013, 8.46, 9.26], [0.007, 2.296, 11.042], [0.005, 6.691, 11.552], [-0.774, 4.269, 12.903], [2.38, 5.907, 12.926], [1.933, 3.092, 12.924], [-3.58, 4.716, 12.95], [-0.012, 2.337, 14.943], [0.864, 4.906, 15.004], [-1.76, 5.776, 15.007], [-2.58, 3.213, 15.018], [3.426, 4.087, 15.017], [-0.855, 4.079, 17.085], [2.565, 5.811, 17.083], [1.736, 3.178, 17.082], [-3.488, 4.908, 17.076], [-0.012, 6.655, 17.127], [0.86, 4.918, 19.195], [-0.012, 2.329, 19.194], [3.444, 4.071, 19.194], [-1.75, 5.783, 19.194], [-2.596, 3.202, 19.196], [-0.853, 4.077, 21.307], [2.565, 5.806, 21.316], [1.735, 3.174, 21.295], [-3.486, 4.908, 21.313], [-0.013, 6.658, 21.258]]}, "structure_relaxed_in_r2scan": {"lattice_angstrom": [[4.324, 4.324, 0.0], [-4.324, 4.324, 0.0], [4.188, 0.016, 40.083]], "species": ["Al", "Al", "Al", "Al", "Al", "Ti", "Ti", "Ti", "Ti", "Te", "Te", "Zn", "Zn", "Te", "Te", "Zn", "Zn", "Te", "Te", "Zn", "Zn", "Te", "Te", "Zn", "Zn", "Te", "Te", "Zn", "Zn", "Te", "Te", "Zn", "Zn", "Te", "Te", "Zn", "Zn", "Te", "Te", "Zn", "Te", "Te", "Ti", "Ti", "Ti", "Ti", "Al", "Al", "Al", "Al", "Al", "Ti", "Ti", "Ti", "Ti", "Ti", "Al", "Al", "Al", "Al", "Al", "Ti", "Ti", "Ti", "Ti", "Ti"], "cartesian_positions_angstrom": [[-3.323, 4.888, -16.738], [1.854, 3.197, -16.736], [2.718, 5.78, -16.725], [-0.779, 4.037, -16.714], [0.125, 6.644, -16.671], [-1.825, 5.838, -14.683], [0.904, 4.79, -14.701], [3.659, 4.226, -14.678], [-2.201, 3.036, -14.536], [0.294, 2.372, -13.167], [-0.004, 6.696, -12.686], [2.318, 4.978, -12.449], [1.934, 2.076, -10.92], [-2.153, 4.069, -10.007], [2.166, 4.408, -9.886], [-4.215, 4.335, -8.405], [-0.119, 4.38, -8.397], [0.01, 2.184, -6.898], [-0.008, 6.511, -6.872], [2.162, 6.486, -5.35], [2.162, 2.162, -5.35], [-2.162, 4.324, -3.822], [2.162, 4.324, -3.822], [4.324, 4.324, -2.293], [0.0, 4.324, -2.293], [0.0, 2.162, -0.764], [0.0, 6.486, -0.764], [2.162, 6.486, 0.764], [2.162, 2.162, 0.764], [-2.162, 4.324, 2.293], [2.162, 4.324, 2.293], [4.324, 4.324, 3.822], [0.0, 4.324, 3.822], [0.0, 2.162, 5.35], [0.0, 6.486, 5.35], [2.172, 6.49, 6.89], [2.152, 2.17, 6.888], [1.95, 4.331, 8.429], [-1.934, 4.335, 8.431], [0.008, 8.513, 9.134], [-0.008, 2.301, 11.076], [0.005, 6.691, 11.585], [-0.788, 4.273, 12.915], [2.369, 5.887, 12.94], [1.935, 3.103, 12.925], [-3.564, 4.72, 12.967], [-0.015, 2.338, 14.942], [0.864, 4.912, 15.036], [-1.751, 5.776, 15.033], [-2.592, 3.21, 15.045], [3.412, 4.071, 15.045], [-0.862, 4.085, 17.126], [2.557, 5.812, 17.126], [1.73, 3.176, 17.145], [-3.497, 4.902, 17.104], [-0.017, 6.656, 17.244], [0.856, 4.908, 19.203], [-0.022, 2.329, 19.203], [3.44, 4.087, 19.202], [-1.77, 5.773, 19.199], [-2.588, 3.209, 19.201], [-0.86, 4.089, 21.298], [2.554, 5.805, 21.291], [1.73, 3.174, 21.249], [-3.492, 4.897, 21.312], [-0.018, 6.664, 21.165]]}}], "notes_on_the_results": {"notes": ["in cells 1, 2 and 3 the two interfaces together are rich in the semiconductor's anions, as the search could choose among a face's endings and add atoms; a real contact with fewer to draw on could have another barrier", "at hole barriers under −0.01 eV the Fermi level is inside r²SCAN's own valence band, whose holes may hold the barrier up", "the search could add or remove atoms at the chemical potentials given, as if from a reservoir, and the interface energy includes what that gained; had the two crystals been their only source, with pure elements left over, the same cells would give 1.44 J/m², or less if those elements reacted in turn", "the calculated gap is 0.2 to 0.4 eV narrower than the measured one"]}, "run_times": ["structure search with the learned potential PET-MAD, 3 runs (66 to 134 atoms): 428 to 1,081 s each on 16 vCPUs (AMD EPYC).", "r²SCAN relaxation in our DFT code, 3 runs (66 to 134 atoms): 187 to 202 s each on 16 vCPUs (AMD EPYC, Intel Xeon).", "r²SCAN single point in our DFT code (134 atoms): 1,884 s on 16 vCPUs (Intel Xeon).", "r²SCAN single point in our DFT code, 2 runs (66 to 127 atoms): 43 to 294 s each on 16 vCPUs (AMD EPYC)."]}